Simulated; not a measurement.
{"formula": "NiRhCu2", "space_group": "C2/m", "property": "magnetic ground state among collinear orders", "method": {"name": "r²SCAN", "program": "dft", "known_error": "On metals of V to Ni other than oxides and halides in our tests, it told rightly whether a magnet has a net moment or is an antiferromagnet in 82 of 96, made strong magnets' net moments 14% too large on average, and gave moments to 13 of 22 that have no magnetic order. Its competing phases and elements may have used any of our builds. Put on one zero, their energies agreed within 0.13 meV per atom in nine of ten, but about one magnetic run in fifty ended in another state."}, "notes": ["The moments are spins alone, and a site's is that within a sphere whose radius is about 0.4 of its atom's shortest bond.", "Moments that are too large can reverse the polarisation's sign, as they do in iron.", "In our tests r²SCAN made most magnetic metals' net moments too large, a few by over half. A weak moment can be several times too large, and even a large one may not be real."], "caution": "Some of these results are doubtful; see the notes after them.", "values": {"magnetic_order": "ferromagnetic", "kind_of_order_is_decided_in_this_method": false, "net_moment_μB_per_formula_unit": 0.83, "magnetisation_T": 0.2, "site_moments_μB": {"Ni": 0.41, "Rh": 0.41}, "spin_polarisation_at_fermi_level_percent": -46, "list_of_orders": [{"order": "parallel spins", "energy_meV_per_magnetic_atom": 0}, {"order": "spins opposed in half of the Ni–Rh pairs at 2.56 Å, all of the Rh–Rh pairs at 4.42 Å, half of the Ni–Rh pairs at 4.42 Å and all of the Rh–Rh pairs at 4.45 Å (0.2 μB on Ni and 0.3 μB on Rh)", "energy_meV_per_magnetic_atom": 0.9}, {"order": "spins opposed in all of the Rh–Rh pairs at 4.42 Å and none at 4.45 Å (no moment on Ni and 0.3 μB on Rh)", "energy_meV_per_magnetic_atom": 1.8}]}, "structure": {"cell": {"a": 8.53, "b": 2.57, "c": 4.415, "beta": 100.8}, "sites": [["Ni", "2a", 0, 0, 0], ["Rh", "2d", 0, 0.5, 0.5], ["Cu", "4i", 0.253, 0, 0.7577]], "relaxed_in": "r²SCAN", "starting_structure": "a calculated one from the Alexandria database"}, "ground_state": {"method": "r²SCAN", "program": "dft", "energy_above_hull_meV_per_atom": 52}, "notes_on_the_results": {"notes": ["By their coarse meshes of k-points, the list's energies can be several meV off.", "The polarisation is averaged over about 0.1 eV, and is negative since it favours the minority spin.", "The magnetic order is undecided, since the lowest states are too close to rank with confidence. The values are for one of them. DFT often gives a metal weak moments that the real one lacks, so this one's may not be real.", "This is the lowest state found from 12 collinear starts. The list's distances and energies, per Ni or Rh atom, are from rougher runs with fewer k-points, on the structure relaxed from parallel spins. The list leaves out further states, from +8.1 up.", "The ground state leaves out spin–orbit coupling, which is strong on Rh, and can change or remove the moments, and with them the order and any gap."]}}